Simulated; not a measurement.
{"formula": "Na2(H2SeO3)(SeO4)·H2O", "space_group": "Cmc2_1", "property": "a calculation that gave no result", "of": {"calculation": "a switching path"}, "method": {"name": "a switching path, for the crystal as relaxed in r²SCAN", "program": "The DFT code for the ground state"}, "notes": ["The remaining notes are on the crystal's structure and ground state.", "The gap in r²SCAN is typically 20 to 30% too narrow, by our tests."], "structure": {"cell": {"a": 6.867, "b": 11.119, "c": 9.559}, "sites": [["Na", "8b", 0.2377, 0.1709, 0], ["H", "4a", 0, 0.1733, 0.244], ["H", "4a", 0, 0.3087, 0.2227], ["H", "8b", 0.231, 0.4173, 0.9798], ["Se", "4a", 0, 0.093, 0.6762], ["Se", "4a", 0, 0.4401, 0.8051], ["O", "4a", 0, 0.0988, 0.8466], ["O", "4a", 0, 0.2282, 0.6067], ["O", "4a", 0, 0.2332, 0.1709], ["O", "4a", 0, 0.4243, 0.3763], ["O", "8b", 0.1966, 0.0198, 0.6215], ["O", "8b", 0.1943, 0.3692, 0.8941]], "relaxed_in": "r²SCAN", "starting_structure": "a calculated one from the Materials Project"}, "ground_state": {"method": "r²SCAN", "program": "dft", "energy_above_hull_meV_per_atom": 0, "magnetic_order": "none"}, "notes_on_the_results": {"notes": ["The polarisation would be the change from a reference, a non-polar structure halfway to the reversed crystal, and each near one that DFT was given couldn't be relaxed, or changed too far as it relaxed. The search went on to far references, which take a large shear, or a shift of over 1.2 Å for some atom or 0.56 Å as a root mean square. A far one, in space group P-1, lies 45.9 meV per atom above the crystal. It gives no polarisation, since on the way to it the gap closes, or falls under 0.15 eV, in r²SCAN (whose gaps are usually too narrow). A far one, in space group Cmcm, lies 282 meV per atom above the crystal. It gives no polarisation, since on the way to it the gap closes, or falls under 0.15 eV, in r²SCAN (whose gaps are usually too narrow). Of six far references that were found, DFT was given only the two that a learned potential, PET-OMat, chose after relaxing each itself. No value here is the potential's."]}, "run_times": {"this_calculation": ["r²SCAN relaxation, unconverged (32 atoms, 32 k-points, 30 steps): 2.2 min on 16 vCPUs (Intel Xeon).", "r²SCAN relaxation, 5 runs (32 atoms): from 7 s (36 k-points, 2 steps) to 43 s (32 k-points, 28 steps) on 16 vCPUs, summing to 1.7 min.", "r²SCAN single point, 3 runs (32 atoms): from 9 s (144 k-points) to 48 s (120 k-points) on 16 vCPUs, summing to 69 s.", "The learned potential PET-OMat, screening of polarisation-switching paths (32 atoms, 6 paths): 76 s on 4 vCPUs (Intel Xeon).", "r²SCAN single point with band energies, 4 runs (32 atoms): from 6 s (32 k-points, bands at 29 k-points) to 15 s (36 k-points, bands at 53 k-points) on 16 vCPUs, summing to 48 s.", "r²SCAN single point with Berry-phase polarisation, 13 runs (32 atoms): from 9 s (48 k-points) to 26 s (100 k-points) on 16 vCPUs, summing to 3.3 min.", "r²SCAN single point with Berry-phase polarisation, stopped by an error, 4 runs (32 atoms): from 34 s (48 k-points) to 78 s (100 k-points) on 16 vCPUs, summing to 3.6 min.", "Together these used 3.5 vCPU-hours."]}}